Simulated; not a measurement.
{"series": "A vacancy on O's site in different crystals, at a charge of +2, as a scatterer of heat", "what_changes": "the host, in order of its own conductivity", "about": "These values are gathered from the members' own records, and the series may have further members that aren't given here. A pair of members is compared in the methods that have both. The methods disagree on it if two put it in opposite orders, each by more than any stated margin, and it's otherwise too close to tell if one is within that margin. Signs are counted likewise. A percentage is null where the mean size is within the margin. Agreement between methods doesn't show that they're right.", "quantities": [{"quantity": "the thermal resistivity that 1e20 defects per cm³ add at 300 K, in m K/kW", "methods_and_checks": ["Each value is from VASP's force constants in that method, our T-matrix for one defect, and phono3py's Boltzmann equation, with our own sum over the three lowest branches. HSE06 and PBEsol take part of their force constants from r²SCAN, so the three aren't independent. Scattering by free carriers is left out, and for dopants that give them the measured added resistivity is typically four times r²SCAN's. For other impurities r²SCAN's is typically off by a factor of 1.6, either way. Both missed our pass mark of 1.5. Defects nearly always lower the conductivity, so the tally of signs says little here."], "members": [{"member": "monoclinic ZrO2, at 4e (0.0506, 0.7425, 0.5215)", "r²SCAN": 17.7, "HSE06": 19.1, "PBEsol": 17.8}, {"member": "monoclinic ZrO2, at 4e (0.4302, 0.1654, 0.6567)", "r²SCAN": 17.0, "HSE06": 16.8, "PBEsol": 16.2}, {"member": "In2O3", "r²SCAN": 12.4, "HSE06": 12.0, "PBEsol": 12.4}, {"member": "monoclinic HfO2, at 4e (0.0523, 0.7422, 0.5209)", "r²SCAN": 19.1, "HSE06": 20.2, "PBEsol": 19.9}, {"member": "monoclinic HfO2, at 4e (0.4295, 0.1655, 0.6568)", "r²SCAN": 16.3, "HSE06": 16.6, "PBEsol": 16.0}, {"member": "α-Ga2O3", "r²SCAN": 10.1, "HSE06": 11.3, "PBEsol": 10.9}, {"member": "β-Ga2O3, at 4i (0.1647, 0, 0.6094)", "r²SCAN": 22.6, "HSE06": 22.5, "PBEsol": 22.9}, {"member": "β-Ga2O3, at 4i (0.1733, 0, 0.0629)", "r²SCAN": 12.0, "HSE06": 11.9, "PBEsol": 12.6}, {"member": "β-Ga2O3, at 4i (0.4963, 0, 0.7561)", "r²SCAN": 17.8, "HSE06": 19.1, "PBEsol": 19.4}, {"member": "ordered InGaZnO4, at 3a (0, 0, 0.0973)", "r²SCAN": 9.6, "HSE06": 8.52, "PBEsol": 9.74}, {"member": "ordered InGaZnO4, at 3a (0, 0, 0.3548)", "r²SCAN": 12.5, "HSE06": 12.8, "PBEsol": 13.0}, {"member": "ordered InGaZnO4, at 3a (0, 0, 0.507)", "r²SCAN": 7.75, "HSE06": 6.94, "PBEsol": 8.01}, {"member": "ordered InGaZnO4, at 3a (0, 0, 0.9232)", "r²SCAN": 8.87, "HSE06": 8.2, "PBEsol": 9.05}, {"member": "Al2O3", "r²SCAN": 5.29, "HSE06": 5.4, "PBEsol": 5.81}, {"member": "ZnO", "r²SCAN": 17.7, "HSE06": 15.1, "PBEsol": 18.0}, {"member": "SnO2", "r²SCAN": 8.19, "HSE06": 7.92, "PBEsol": 9.29}, {"member": "MgO", "r²SCAN": 5.59, "HSE06": 5.46, "PBEsol": 6.11}, {"member": "rutile GeO2", "r²SCAN": 5.13, "HSE06": 5.27}, {"member": "BeO", "r²SCAN": 3.71, "HSE06": 3.46, "PBEsol": 3.46}], "agreement": {"all methods": {"on_each_member's_sign": {"agree": 19, "disagree": 0}, "on_each_pair's_order": {"agree": 165, "disagree": 5, "too_close_to_tell": 1}}, "HSE06 against r²SCAN": {"on_each_member's_sign": {"agree": 19, "disagree": 0}, "on_each_pair's_order": {"agree": 167, "disagree": 2, "too_close_to_tell": 2}, "mean_difference": -0.04, "mean_absolute_difference_as_percent_of_the_mean_size": 5.4, "mean_absolute_difference_in_changes_between_members_as_percent_of_their_mean_size": 15.7}, "PBEsol against r²SCAN": {"on_each_member's_sign": {"agree": 18, "disagree": 0}, "on_each_pair's_order": {"agree": 150, "disagree": 2, "too_close_to_tell": 1}, "mean_difference": 0.354, "mean_absolute_difference_as_percent_of_the_mean_size": 4.0, "mean_absolute_difference_in_changes_between_members_as_percent_of_their_mean_size": 9.6}}}, {"quantity": "the fall in the conductivity, as a mean over directions, at 300 K with 1e20 defects per cm³, in per cent", "methods_and_checks": ["Each value is from VASP's force constants in that method, our T-matrix for one defect, and phono3py's Boltzmann equation, with our own sum over the three lowest branches. HSE06 and PBEsol take part of their force constants from r²SCAN, so the three aren't independent. Scattering by free carriers is left out, and for dopants that give them the measured added resistivity is typically four times r²SCAN's. For other impurities r²SCAN's is typically off by a factor of 1.6, either way. Both missed our pass mark of 1.5. Defects nearly always lower the conductivity, so the tally of signs says little here."], "members": [{"member": "monoclinic ZrO2, at 4e (0.0506, 0.7425, 0.5215)", "r²SCAN": 16.1, "HSE06": 17.0, "PBEsol": 16.2}, {"member": "monoclinic ZrO2, at 4e (0.4302, 0.1654, 0.6567)", "r²SCAN": 15.6, "HSE06": 15.2, "PBEsol": 15.0}, {"member": "In2O3", "r²SCAN": 13.8, "HSE06": 12.8, "PBEsol": 13.2}, {"member": "monoclinic HfO2, at 4e (0.0523, 0.7422, 0.5209)", "r²SCAN": 19.9, "HSE06": 20.9, "PBEsol": 20.8}, {"member": "monoclinic HfO2, at 4e (0.4295, 0.1655, 0.6568)", "r²SCAN": 17.6, "HSE06": 17.8, "PBEsol": 17.5}, {"member": "α-Ga2O3", "r²SCAN": 14.0, "HSE06": 14.1, "PBEsol": 14.1}, {"member": "β-Ga2O3, at 4i (0.1647, 0, 0.6094)", "r²SCAN": 30.0, "HSE06": 27.0, "PBEsol": 28.3}, {"member": "β-Ga2O3, at 4i (0.1733, 0, 0.0629)", "r²SCAN": 18.5, "HSE06": 16.3, "PBEsol": 17.8}, {"member": "β-Ga2O3, at 4i (0.4963, 0, 0.7561)", "r²SCAN": 25.3, "HSE06": 23.9, "PBEsol": 25.1}, {"member": "ordered InGaZnO4, at 3a (0, 0, 0.0973)", "r²SCAN": 19.1, "HSE06": 17.8, "PBEsol": 18.5}, {"member": "ordered InGaZnO4, at 3a (0, 0, 0.3548)", "r²SCAN": 23.5, "HSE06": 24.7, "PBEsol": 23.3}, {"member": "ordered InGaZnO4, at 3a (0, 0, 0.507)", "r²SCAN": 16.0, "HSE06": 15.0, "PBEsol": 15.7}, {"member": "ordered InGaZnO4, at 3a (0, 0, 0.9232)", "r²SCAN": 17.9, "HSE06": 17.3, "PBEsol": 17.4}, {"member": "Al2O3", "r²SCAN": 17.0, "HSE06": 16.5, "PBEsol": 17.2}, {"member": "ZnO", "r²SCAN": 44.6, "HSE06": 43.7, "PBEsol": 44.2}, {"member": "SnO2", "r²SCAN": 28.0, "HSE06": 27.5, "PBEsol": 26.4}, {"member": "MgO", "r²SCAN": 22.0, "HSE06": 21.9, "PBEsol": 23.6}, {"member": "rutile GeO2", "r²SCAN": 21.4, "HSE06": 21.4}, {"member": "BeO", "r²SCAN": 56.4, "HSE06": 56.7, "PBEsol": 55.9}], "agreement": {"margin": 1.0, "all methods": {"on_each_member's_sign": {"agree": 19, "disagree": 0}, "on_each_pair's_order": {"agree": 143, "disagree": 0, "too_close_to_tell": 28}}, "HSE06 against r²SCAN": {"on_each_member's_sign": {"agree": 19, "disagree": 0}, "on_each_pair's_order": {"agree": 145, "disagree": 0, "too_close_to_tell": 26}, "mean_difference": -0.484, "mean_absolute_difference_as_percent_of_the_mean_size": 3.8, "mean_absolute_difference_in_changes_between_members_as_percent_of_their_mean_size": 11.5}, "PBEsol against r²SCAN": {"on_each_member's_sign": {"agree": 18, "disagree": 0}, "on_each_pair's_order": {"agree": 136, "disagree": 0, "too_close_to_tell": 17}, "mean_difference": -0.283, "mean_absolute_difference_as_percent_of_the_mean_size": 2.6, "mean_absolute_difference_in_changes_between_members_as_percent_of_their_mean_size": 7.6}}}]}